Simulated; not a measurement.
{"step": "SiH2I* → SiHI* + H*", "face": "Mo(111)", "about": "Part of a network of reactions for the thermal atomic layer deposition of Mo on itself. The slab was cut from the crystal at rev-vdW-DF2's lattice (a = 3.149 Å), and is 9.7 Å thick, with its lowest 50% of atoms held. In rev-vdW-DF2 its surface energy is 8% above that of the lowest face that was tried, (110). In rev-vdW-DF2's tests of this slab with Cl, CO and an adatom, a finer k-mesh than the energies' moved an energy of adsorption by up to 0.03 eV (1.5%), a wider cell (where the site was the same) by 0.010 eV (0.6%), and more held layers by 0.06 eV (3.7%), where the percentages are of those energies' mean size.", "method": "Plane-wave PAW DFT in our DFT code. rev-vdW-DF2 made the structures and vibrations, from starts that learned potentials proposed, and r²SCAN+rVV10, optB88-vdW and RPBE are single points on those structures. optB88-vdW is close kin to rev-vdW-DF2, so their agreement shows little, and RPBE has no dispersion, so it binds large fragments too weakly. A star marks what is adsorbed. Each fragment is alone in its cell on a clean face, where a film that grows is crowded and rough. Energies are electronic, with no zero-point energy unless they say so. The slab is Mo84, with its lowest 42 atoms held, in a cell of 1.20 nm² by 25 Å, with a dipole correction. Its k-mesh is 2×2 shifted for structures and 3×3 shifted for energies, which are extrapolated from a Gaussian smearing of 0.2 eV. Each energy had a search for lower electronic states. rev-vdW-DF2's also tested for a magnet, and the other methods have spin only where it found one. Wavenumbers are with the slab held still, so by the reduced mass the stretch of a bond to one of its atoms is too low, by up to about half where that atom is much the lighter. Reactants and products are each at their lowest found, and apart, from runs that aren't among those timed here. Atoms count as bonded within 1.22 times the sum of their covalent radii plus 0.1 Å, and hollows of different stacking aren't told apart.", "search": "The learned potential PET-MAD began 36 scans and 80 guesses with the bonds half made, and refined the lowest, which it also tried at 24 other places. Another learned potential climbed from 32 copies of the lowest tops. DFT tried 2 of the lowest paths, and a lower one may exist. Moves between sites and conformers are taken to be faster than the step. One calculator jumped between all these structures, which is the likely cause of any warning on its trajectory's energy.", "known_errors": ["Against 15 barriers of small molecules on Ru, Rh, Ir and NiAl, derived from measurements (three are those of functionals that match molecular beams, one of them RPBE), the mean absolute error was 0.41 eV (46% of the mean size) in rev-vdW-DF2, 0.50 (55%) in r²SCAN+rVV10, 0.35 (39%) in optB88-vdW and 0.16 (18%) in RPBE. On average rev-vdW-DF2 put the 7 from the gas 0.56 eV (77%) too low, the 5 splittings on the surface 0.29 eV (31%) too low and the 3 recombinations 0.28 eV (22%) too high. In rev-vdW-DF2, 29 differences between them of over 0.2 eV (0.87 on average) were 58% off, and 86% had the right sign. So rev-vdW-DF2 missed our pass mark (0.2 eV and 25%, with differences under 50% off and 85% right in sign). RPBE met it. Trends between faces are barely tested. No measured case had a halogen, a precursor or a large ligand, or was on Mo or a silicide.", "A random 162 steps were searched again on PET-MAD alone, about three times as hard and from another seed. In rev-vdW-DF2 its top was over 0.1 eV lower (about 14% of a typical barrier) in 24, and that much higher in 11. Only 10 of the lower ones were converged saddles that lead to the products, and those were at most 0.5 eV lower.", "As a test of the program alone, VASP made r²SCAN+rVV10 single points on the same structures for 1099 steps of smaller fragments without spin. Its barriers differed from our DFT code's by a mean 0.004 eV (0.6% of their mean size), and by at most 0.03."], "outcome": "On the lowest proposed path DFT couldn't converge this step's saddle, so the barrier is only an estimate, which may be too high or too low. The top is no stationary point: DFT relaxed it with its reacting coordinates held where PET-MAD's path was highest, and with springs on any other bond within the adsorbate that was about to part. Its distances from the slab were held too, as a first relaxation slid away from that point or was otherwise unsound. ", "in_rev-vdW-DF2": {"apart": {"H*": "H to 2 Mo"}, "along_the_path": {"top": {"eV_against_the_top_on_the_structures_mesh": 0.0, "parting_Si1–H2_Å": 1.57, "bonded": "Si to 4 Mo; H to 1 Mo (×2); I to 1 Mo"}}, "at_the_top": {"bonds_to_the_slab_Å": {"Si1–Mo(s)": [2.38, 2.57, 2.59, 2.99], "H2–Mo(s)": [2.14], "H3–Mo(s)": [2.11], "I4–Mo(s)": [2.84]}, "own_bonds_Å": {"Si1–H2": 1.57, "Si1–H3": 1.57, "Si1–I4": 3.0}, "bader_charge_e": -0.72, "bader_charges_e": {"Si1": 0.97, "H2": -0.62, "H3": -0.62, "I4": -0.45}, "work_function_eV": {"clean": 4.27, "with_it": 4.53}, "d_band_centre_of_the_bonded_atoms_when_clean_eV": -0.15, "largest_move_of_a_slab_atom_Å": 0.18, "wavenumbers_cm-1": "121i 27 37 103 242 338 425 451 555 891 1702 1716", "structure_Å": "Si1 0.00 0.00 1.18; H2 -1.39 0.12 1.91; H3 1.02 0.95 1.90; I4 0.83 -2.44 2.72; Mo(s) -0.46 1.31 -1.47; Mo(s) 0.41 -1.21 -0.83; Mo(s) 2.13 0.94 0.10; Mo(s) -2.29 -0.59 0.10; Mo(s) 1.21 -3.51 0.11"}}, "notes": ["SiH2I* has no energy, as it relaxed to SiH* + H* + I*.", "SiHI* has no energy, as it relaxed to SiH* + I*."], "run_times": ["a search for a fragment's poses with the learned potential PET-MAD (88 atoms): 204 s on 16 vCPUs (AMD EPYC).", "a search for a step's saddles with the learned potential PET-MAD (88 atoms): 3,008 s on 16 vCPUs (AMD EPYC).", "rev-vdW-DF2 search for a saddle and its ends in our DFT code, with the learned potential PET-MAD choosing the steps (88 atoms): 1,905 s on 16 vCPUs (AMD EPYC).", "rev-vdW-DF2 relaxation of a slab in our DFT code (84 atoms): 71 s on 16 vCPUs (Intel Xeon).", "rev-vdW-DF2 single point on a slab in our DFT code, with a search for lower electronic states, 3 runs (84 to 88 atoms): 55 to 929 s each on 16 vCPUs (AMD EPYC, Intel Xeon).", "r²SCAN+rVV10 single point on a slab in our DFT code, with a search for lower electronic states, 2 runs (84 to 88 atoms): 183 to 556 s each on 16 vCPUs (AMD EPYC, Intel Xeon).", "optB88-vdW single point on a slab in our DFT code, with a search for lower electronic states, 2 runs (84 to 88 atoms): 81 to 127 s each on 16 vCPUs (Intel Xeon).", "RPBE single point on a slab in our DFT code, with a search for lower electronic states, 2 runs (84 to 88 atoms): 53 to 168 s each on 16 vCPUs (AMD EPYC, Intel Xeon).", "searches for saddles and their ends with a learned potential, and not DFT (88 atoms): 27 s on one shared H100.", "rev-vdW-DF2 relaxation of a held top in our DFT code, with the learned potential PET-MAD choosing the steps (88 atoms): 134 s on 16 vCPUs (AMD EPYC).", "rev-vdW-DF2 force constants of an adsorbate by finite differences in our DFT code (88 atoms): 414 s on 16 vCPUs (AMD EPYC)."]}